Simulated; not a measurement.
{"formula": "GaN", "space_group": "F-43m", "property": "the optical frequencies, with the atoms that move in each", "method": {"name": "lattice dynamics at Γ, starting from the crystal as relaxed in rev-vdW-DF2", "program": "VASP 6.6.1", "run_in": "rev-vdW-DF2", "as_run": ["VASP calculated the vibrations at Γ from displacements in rev-vdW-DF2, for the relaxed crystal."], "in_general": "The harmonic frequencies at the zone centre of the primitive cell are calculated in the ground state's own method and magnetic order, for a metal or an insulator. They leave out the longitudinal shift, anharmonicity and the rest of the zone, so they can't show that a crystal is stable. Against 15 or more crystals' measurements, r²SCAN's and HSE06's highest frequency was typically 2 or 3% off, more if soft. Our DFT code gives the force constants, or VASP the forces on displaced atoms, from which our own scripts take them. The scripts impose the crystal's symmetry and the acoustic sum rule, and find the modes."}, "notes": ["VASP calculated the vibrations at Γ from displacements in rev-vdW-DF2, for the relaxed crystal."], "values": {"lowest_optical_vibration_at_Γ_in_cm⁻¹": 527, "highest_vibration_at_Γ_without_the_longitudinal_shift_in_cm⁻¹": 527}, "structure": {"cell": {"a": 4.532}, "sites": [["Ga", "4a", 0, 0, 0], ["N", "4c", 0.25, 0.25, 0.25]], "relaxed_in": "rev-vdW-DF2", "starting_structure": "a calculated one from the Open Quantum Materials Database"}, "notes_on_the_results": {"notes": ["Optical vibrations at Γ in cm⁻¹: 527 (×3). Its kinetic energy is 83% N and 17% Ga. In a polar crystal these are the transverse frequencies.", "Each element's frequency in cm⁻¹, if one of its atoms moved in every primitive cell, all in step, with the other atoms held, as a root mean square over sites and directions: Ga 215 and N 481. That leaves out the forces between an atom and its own copies, the nearest 3.2 Å away, so an atom that moved alone could be far faster. The root mean square of all the frequencies at Γ, with the three acoustic ones as zero, is 372 cm⁻¹."]}, "run_times": {"this_calculation": ["VASP, rev-vdW-DF2 forces in one displaced cell for Γ phonons, 2 runs (2 atoms, 9×9×9 k-mesh): 22 to 26 s each on 16 vCPUs."]}}